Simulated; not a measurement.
{"formula": "In3I2Cl", "space_group": "I4/mmm", "property": "Bader charges", "method": {"name": "r²SCAN+rVV10, with Bader's analysis of the density", "program": "our DFT code", "known_error": "In our tests on over 100 crystals, our DFT code's and VASP's mean charges of an element differed by 0.01 e in the median, and by about 0.3 e at most, in perchlorates, where our DFT code's match a calculation with all the electrons."}, "notes": ["Sites are numbered by element in the order of the structure's list, and are given only where an element's atoms differ by 0.05 e or more.", "A Bader charge is not an oxidation state: in a salt it's usually smaller, and in an alloy it also counts how the atoms share the space.", "Our own script averages the atoms' charges, and gives any maximum of the density on a bond between two like atoms of a non-metal or metalloid to those atoms.", "The values leave out spin–orbit coupling."], "caution": "The crystal's structure or ground state is in some doubt; see the notes after the results.", "structure": {"cell": {"a": 4.755, "c": 20.009}, "sites": [["In", "2a", 0, 0, 0], ["In", "4e", 0, 0, 0.3445], ["I", "4e", 0, 0, 0.1726], ["Cl", "2b", 0, 0, 0.5]], "relaxed_in": "r²SCAN+rVV10", "starting_structure": "a calculated one from the Alexandria database"}, "values": {"mean_charges_e": {"In": 0.67, "I": -0.62, "Cl": -0.78}, "charges_of_unlike_sites_e": {"In1": 0.73, "In2": 0.64}, "mean_basin_volumes_Å3": {"In": 32.0, "I": 47.2, "Cl": 35.8}}, "ground_state": {"method": "r²SCAN+rVV10", "program": "our DFT code", "energy_above_hull_meV_per_atom": 97, "magnetic_order": "none"}, "notes_on_the_results": {"notes": ["The remaining notes are on the crystal's structure and ground state.", "At its size, the gap in r²SCAN+rVV10 is typically 20 to 40% too narrow, by our tests, and can be under half the real one."]}, "run_times": {"this_property": ["Our DFT code, r²SCAN+rVV10 single point with Bader charges (6 atoms, 243 k-points): 19 s on 4 vCPUs (Intel Xeon)."]}}